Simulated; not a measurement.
{"formula": "Ni2Cu2Zn7", "space_group": "Imm2", "property": "electric field gradients and quadrupole couplings", "method": {"name": "r²SCAN", "program": "our DFT code", "known_error": "In our tests on 74 crystals, 83 quadrupole couplings of various elements lay typically 10% from the measured ones, and within 25% four times in five, though small ones can be far off."}, "notes": ["The gradients are for atoms at rest. Vzz is the tensor's principal value of largest size. A coupling is the size of eQVzz/h, for the isotope's tabulated quadrupole moment Q (Stone, IAEA, INDC(NDS)-0833, 2021). A site's number counts its element's sites in the structure's order.", "The gradient at Ni is less sure than the known error says. In our repeats of gradients over 0.3 × 10²¹ V/m² that passed our other checks, our DFT code's and VASP's sizes differed by over a quarter at 17 of 48 sites of Ni and 12 of 44 of Ir, against 4% of all others.", "At Ni, Zn1, Zn2, Zn3 and Zn4, a coarser mesh of k-points may change the gradient by up to a quarter, or by 0.04 × 10²¹ V/m² where it is small."], "caution": "Some of these results are doubtful; see the notes after them.", "values": {"sites": {"Ni": {"Vzz_1e21_V_per_m2": 1.07, "asymmetry": 0.95, "isotope": "61Ni", "quadrupole_coupling_size_MHz": 4.18, "highest_NQR_line_MHz": 2.38}, "Cu1": {"Vzz_1e21_V_per_m2": 1.21, "asymmetry": 0.87, "Vzz_axis": "along a", "isotope": "63Cu", "quadrupole_coupling_size_MHz": 6.43, "highest_NQR_line_MHz": 3.59}, "Cu2": {"Vzz_1e21_V_per_m2": 0.84, "asymmetry": 0.66, "Vzz_axis": "along b", "isotope": "63Cu", "quadrupole_coupling_size_MHz": 4.47, "highest_NQR_line_MHz": 2.39}, "Zn1": {"Vzz_1e21_V_per_m2": -4.76, "asymmetry": 0.78, "isotope": "67Zn", "quadrupole_coupling_size_MHz": 14.0, "highest_NQR_line_MHz": 3.86}, "Zn2": {"Vzz_1e21_V_per_m2": 3.63, "asymmetry": 0.2, "isotope": "67Zn", "quadrupole_coupling_size_MHz": 10.7, "highest_NQR_line_MHz": 3.19}, "Zn3": {"Vzz_1e21_V_per_m2": 3.43, "asymmetry": 0.32, "isotope": "67Zn", "quadrupole_coupling_size_MHz": 10.1, "highest_NQR_line_MHz": 2.98}, "Zn4": {"Vzz_1e21_V_per_m2": 3.12, "asymmetry": 0.22, "isotope": "67Zn", "quadrupole_coupling_size_MHz": 9.21, "highest_NQR_line_MHz": 2.73}}}, "structure": {"cell": {"a": 3.977, "b": 10.954, "c": 6.481}, "sites": [["Ni", "4d", 0, 0.2082, 0], ["Cu", "2a", 0, 0, 0.2172], ["Cu", "2b", 0, 0.5, 0.0086], ["Zn", "2a", 0, 0, 0.8424], ["Zn", "4d", 0, 0.1454, 0.5143], ["Zn", "4d", 0, 0.3465, 0.297], ["Zn", "4d", 0, 0.3578, 0.705]], "relaxed_in": "r²SCAN", "starting_structure": "a calculated one from the Alexandria database"}, "ground_state": {"method": "r²SCAN", "program": "our DFT code", "energy_above_hull_meV_per_atom": 60, "magnetic_order": "none"}, "notes_on_the_results": {"notes": ["At Cu2, a coarser mesh of k-points changes the gradient by 6%.", "By Löwdin's projections, Cu1's d orbitals hold 9.82 electrons, and dxy + dx²−y² − (dxz + dyz)/2 − dz² is −0.01, with z along the axis of Vzz; Cu2's d orbitals hold 9.82 electrons, and dxy + dx²−y² − (dxz + dyz)/2 − dz² is 0.00, with z along the axis of Vzz. These counts move charge from anions to cations, so they compare only between sites with like neighbours, and to about 0.03 electron. A positive imbalance makes Vzz more positive, but uneven p orbitals, which aren't counted, often outweigh it.", "Where the asymmetry is near 1, Vzz's sign and axis say little."]}, "run_times": {"this_property": ["Our DFT code, r²SCAN single point with electric field gradients (11 atoms, 1,296 k-points): 37 s on 16 vCPUs (AMD EPYC).", "Our DFT code, r²SCAN single point with electric field gradients (11 atoms, 648 k-points): 71 s on 4 vCPUs (AMD EPYC).", "Our DFT code, r²SCAN single point (11 atoms, 648 k-points): 94 s on 4 vCPUs (AMD EPYC).", "Together these used 21 vCPU-minutes."]}}